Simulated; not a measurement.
{"formula": "Nd2Ti2O7", "space_group": "P2_1", "property": "the electronic and static permittivities, Born charges and optical vibrations at Γ", "method": {"name": "the dielectric response, starting from the crystal as relaxed in r²SCAN0", "program": "our DFT code", "run_in": "r²SCAN0", "by_quantity": ["birefringence: r²SCAN0, of the electrons alone, at long wavelengths; in size", "refractive index: r²SCAN0, of the electrons alone, at long wavelengths"], "in_general": "Perturbation theory gives the electronic permittivity and, except in most magnets, the Born charges. Where it can't take the ground state's functional, another stands in. Harmonic vibrations give the ions' part. Against measurements, r²SCAN's electronic permittivity was typically 5% off (HSE06's 2%), at worst 31% high or 66% low, and the top frequency 3%. Across 120 crystals, r²SCAN's static permittivity was typically 4% off below 20, and 21% above. Our DFT code gives the electrons' response and force constants. A repeat uses VASP. Our own scripts take slopes where runs give only forces or Berry phases, impose symmetry and sum rules, find the modes, and apply Gonze and Lee's formulas.", "caveats": ["Our DFT code calculated the response to a field and the vibrations at Γ by perturbation theory in r²SCAN0, for the relaxed crystal. The force constants come from a coarser k-mesh than usual, and are corrected by the change that r²SCAN shows between the two. The field's k-mesh was a little too coarse. So the response is corrected by two thirds of the change that r²SCAN shows from that mesh to a converged one, since HSE06's electronic permittivity changed by about that share in our tests.", "Our PAW files hold the 4f electrons of Nd in the core, as those of a trivalent ion, so its 4f moments and levels are left out unless a method treats that shell by name."]}, "values": {"electronic_permittivity": 4.47, "static_permittivity": 33.2, "refractive_index": 2.114, "birefringence": 0.083, "lowest_optical_vibration_at_Γ_in_cm⁻¹": 62, "highest_vibration_at_Γ_without_the_longitudinal_shift_in_cm⁻¹": 850, "highest_vibration_at_Γ_with_the_longitudinal_shift_in_cm⁻¹": 884}, "structure": {"cell": {"a": 7.634, "b": 5.459, "c": 13.019, "beta": 98.49}, "sites": [["Nd", "2a", 0.1455, 0, 0.0726], ["Nd", "2a", 0.2288, 0.5948, 0.4091], ["Nd", "2a", 0.2811, 0.1051, 0.6198], ["Nd", "2a", 0.3509, 0.5662, 0.8831], ["Ti", "2a", 0.0314, 0.591, 0.6191], ["Ti", "2a", 0.0738, 0.0662, 0.8203], ["Ti", "2a", 0.4145, 0.5584, 0.1747], ["Ti", "2a", 0.4722, 0.0925, 0.3786], ["O", "2a", 0.0234, 0.9054, 0.6835], ["O", "2a", 0.0412, 0.3316, 0.5188], ["O", "2a", 0.0789, 0.8, 0.9056], ["O", "2a", 0.114, 0.3935, 0.7263], ["O", "2a", 0.1291, 0.2826, 0.9282], ["O", "2a", 0.174, 0.6568, 0.1956], ["O", "2a", 0.2231, 0.041, 0.392], ["O", "2a", 0.2728, 0.6777, 0.592], ["O", "2a", 0.3269, 0.004, 0.806], ["O", "2a", 0.3745, 0.2775, 0.1115], ["O", "2a", 0.409, 0.7665, 0.0595], ["O", "2a", 0.4336, 0.4098, 0.3183], ["O", "2a", 0.4689, 0.3323, 0.5206], ["O", "2a", 0.4989, 0.3983, 0.7293]], "relaxed_in": "r²SCAN0", "starting_structure": "a measured one from the Crystallography Open Database"}, "notes_on_the_results": {"notes": ["Our DFT code calculated the response to a field and the vibrations at Γ by perturbation theory in r²SCAN0, for the relaxed crystal. The force constants come from a coarser k-mesh than usual, and are corrected by the change that r²SCAN shows between the two. The field's k-mesh was a little too coarse. So the response is corrected by two thirds of the change that r²SCAN shows from that mesh to a converged one, since HSE06's electronic permittivity changed by about that share in our tests. Uncorrected, its mean is 4.43.", "Electronic permittivity ε∞, with the ions held: 4.60 along b, and from 4.25 to 4.56 in the plane of a and c, with a mean of 4.47. Well below the gap and above the vibrations, the mean gives a refractive index of 2.114, and the birefringence is 0.083.", "Born charges in e, as means over directions, with their range over an element's sites: Nd +3.88 to +4.23, Ti +5.33 to +5.48, O −2.91 to −2.53.", "Static permittivity, with the ions free and the cell held: 32.5 along b, and from 24.7 to 42.5 in the plane of a and c, with a mean of 33.2. Of the 28.8 that the ions add to the mean, 3.81 comes from the vibration at 223 cm⁻¹ (kinetic energy 45% Ti, 44% O and 10% Nd). The lowest vibration that adds 0.1 or more is at 62 cm⁻¹ (77% Nd, 13% O and 11% Ti), and adds 1.35. The polar vibrations' mean frequency, weighted by what each adds and taken over inverse squares, is 144 cm⁻¹.", "Optical vibrations at Γ, without the longitudinal shift, run from 62 to 850 cm⁻¹, and number 129. The lowest one's kinetic energy is 77% Nd, 13% O and 11% Ti, and the highest one's 86% O and 13% Ti. With the field that a long polar wave brings, the highest frequency in any direction is 884 cm⁻¹, and that vibration's kinetic energy is 81% O and 19% Ti."]}, "run_times": {"this_calculation": ["Our DFT code, r²SCAN0 DFPT Γ-point phonons with their ground state (44 atoms, 9 k-points): 2.8 h on 32 vCPUs (AMD EPYC).", "Our DFT code, r²SCAN DFPT Γ-point phonons with their ground state, 2 runs (44 atoms): 32 min (9 k-points) and 48 min (18 k-points) on 16 vCPUs (AMD EPYC).", "Our DFT code, r²SCAN0 single point (44 atoms, 6 k-points): 1.8 min on 16 vCPUs (AMD EPYC).", "Our DFT code, r²SCAN0 DFPT permittivity and Born charges with their ground state (44 atoms, 6 k-points): 11 min on 16 vCPUs (AMD EPYC).", "Our DFT code, r²SCAN DFPT permittivity and Born charges with their ground state, 2 runs (44 atoms): 97 s (6 k-points) and 15 min (18 k-points, 6×6×6 k-mesh for the field's response in a reduced basis) on 16 vCPUs.", "Together these used 119 vCPU-hours."]}}